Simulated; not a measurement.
{"material": "amorphous Sn₅₉Zn₄₁ oxide", "nominal_atomic_percent": {"O": 61.39, "Sn": 22.78, "Zn": 15.83}, "how_its_cells_were_made": "The learned potential PET-MAD-S 1.6 cooled 6 melts of about 101 atoms (starting temperature 3300 to 3700 K) at 73 to 240 K/ps, with its pressure corrected to DFT's, to 45% of their starting temperature, and then to 300 K in a few ps. VASP, in r²SCAN+rVV10 without spin, then relaxed each glass's atoms and volume at 0 K. Springs kept the hot anions from pairing. So fast a quench leaves more disorder than a real glass has, and the composition may really crystallise or unmix.", "cell": "Number 6 of 6. One cell's values scatter about the glass's.", "atoms_in_the_cell": {"O": 62, "Sn": 23, "Zn": 16}, "structure": {"method": "A learned potential's quench, last relaxed in r²SCAN+rVV10 by our DFT code.", "cubic_cell_side_angstrom": 10.754, "positions_angstrom": {"O": [[9.23, 10.55, 4.68], [6.11, 9.97, 6.08], [1.0, 0.75, 6.55], [4.12, 5.02, 2.44], [9.1, 2.06, 6.12], [6.64, 9.79, 9.17], [1.35, 10.38, 0.68], [6.94, 9.22, 1.35], [1.91, 6.14, 10.19], [9.83, 5.6, 10.14], [5.38, 7.31, 7.0], [4.11, 0.36, 3.94], [8.44, 7.13, 1.38], [8.46, 10.53, 7.41], [0.17, 0.77, 9.09], [0.72, 3.78, 9.0], [6.64, 5.37, 1.81], [1.02, 0.3, 3.47], [3.13, 8.83, 6.25], [8.7, 3.0, 8.82], [10.4, 6.57, 7.91], [4.06, 9.0, 9.34], [6.46, 1.97, 6.71], [9.67, 10.26, 1.7], [8.11, 7.91, 6.43], [7.7, 8.55, 3.83], [6.34, 2.59, 1.64], [8.67, 3.78, 0.81], [1.15, 2.78, 4.33], [2.51, 8.55, 2.81], [2.81, 1.13, 9.61], [0.61, 2.36, 1.08], [1.63, 8.6, 8.64], [0.63, 4.97, 2.06], [5.09, 8.37, 3.68], [7.92, 5.03, 7.27], [0.79, 5.96, 4.28], [9.0, 5.34, 3.43], [7.21, 7.1, 9.22], [9.32, 2.71, 3.53], [6.47, 4.59, 9.97], [2.92, 3.29, 7.66], [6.6, 3.61, 4.22], [10.5, 4.59, 6.24], [9.56, 8.71, 9.58], [5.34, 4.53, 6.6], [0.38, 8.33, 5.95], [4.17, 3.03, 4.68], [10.37, 8.18, 3.39], [5.21, 7.28, 0.86], [6.44, 6.32, 4.38], [3.71, 3.84, 10.52], [4.52, 10.54, 0.84], [6.92, 0.87, 3.81], [5.74, 1.81, 9.68], [3.64, 2.14, 2.01], [8.48, 0.97, 10.63], [2.39, 6.12, 7.34], [4.09, 0.82, 7.21], [0.31, 7.8, 0.92], [3.32, 6.0, 4.73], [4.37, 6.0, 9.07]], "Sn": [[6.37, 8.11, 5.36], [0.35, 7.3, 9.7], [4.95, 5.24, 0.59], [0.78, 9.4, 2.33], [10.53, 4.19, 4.18], [7.63, 0.57, 5.72], [10.17, 6.58, 2.29], [4.11, 1.78, 0.11], [3.54, 7.7, 7.92], [7.82, 3.8, 2.63], [4.49, 2.67, 6.65], [6.64, 7.39, 2.49], [5.23, 1.88, 3.29], [6.2, 5.72, 8.1], [8.09, 8.71, 8.24], [2.58, 4.75, 8.97], [9.73, 4.64, 8.22], [4.97, 4.96, 4.46], [0.75, 6.43, 6.23], [5.54, 9.07, 10.66], [10.68, 1.22, 4.91], [7.45, 2.64, 10.4], [10.45, 0.82, 0.26]], "Zn": [[2.38, 10.02, 9.86], [7.59, 3.53, 6.1], [9.4, 1.31, 8.09], [1.59, 1.85, 8.21], [4.16, 10.41, 5.69], [7.98, 5.81, 10.72], [4.02, 9.76, 2.58], [8.77, 8.93, 0.57], [0.06, 4.05, 0.34], [1.79, 1.91, 2.59], [2.35, 5.52, 2.98], [8.05, 10.34, 2.86], [5.72, 0.41, 8.19], [1.26, 9.68, 6.95], [9.43, 8.59, 5.04], [3.24, 7.9, 4.47]]}}, "density": {"method": "The volume that VASP's r²SCAN+rVV10 gave after the learned potential's quench.", "known_error": "It was 4% from the measured density (root mean square) in 45 oxide glasses and dense films.", "g_per_cm3": 6.37}, "thermal_conductivity": {"method": "Calculated by the harmonic theory of Allen and Feldman, in r²SCAN+rVV10 without spin, by our plane-wave PAW DFT code. That relaxed the cell's atoms again at its volume, to 0.003 eV/Å, and found its force constants by perturbation theory, at 500 eV and Γ. They were interpolated to 4×4×4 wavevectors, with the long-ranged forces of the Born charges. A mode's diffusivity sums its couplings to the others by the heat flux, and we gave that sum's delta function a Gaussian's standard deviation of 1 meV, which is four spacings of the lower half of the modes. The modes have Bose–Einstein statistics, and the structure is frozen at every temperature. Anharmonicity, the long free paths of sound waves, any electrons' heat and a film's interfaces are left out.", "known_error": "It usually reads low, and it failed its check on films. For about 55 bulk oxide glasses at room temperature, it gave a median 0.8 of the measured value, and 0.65 to 1.1 for eight in ten. About a quarter of those were measured as diffusivities, which we multiplied by our own heat capacities. For 19 oxide and nitride films the median was 0.8 too, but that range was 0.5 to 1.6, and it predicted the changes between one laboratory's films no better than assuming none. In–Zn and In–Ga–Zn oxides read 0.45 to 0.75, and no oxide of Hf or Zr could be checked. Other temperatures are nearly unchecked, and the cold values can be much lower still, as Si₃N₄'s was at 100 K.", "at_300_k_w_per_m_k": 0.805, "along_x_y_and_z_at_300_k_w_per_m_k": [0.808, 0.812, 0.794], "by_temperature_w_per_m_k": {"100 K": 0.445, "150 K": 0.587, "200 K": 0.686, "250 K": 0.756, "300 K": 0.805, "400 K": 0.864, "500 K": 0.897, "600 K": 0.916}}, "dielectric_response": {"method": "Perturbation theory in r²SCAN+rVV10 by our DFT code, on a shifted 2×2×2 mesh, with the ions' part from the harmonic modes at Γ. One soft mode can dominate that part in a cell.", "known_error": "These weren't themselves checked against measurements. In 356 oxide cells both constants were a median 2% above those of a method in VASP, whose static constant erred by about 25% against measured oxides. That one was 1.6 to 1.8 times too high for five of nine films with much La or Zr, and only 0.4 to 0.6 of the four highest measured constants, those of Nb₂O₅, SrTa₂O₆, LaLuO₃ and a bismuth borate.", "electronic_dielectric_constant": 4.3, "static_dielectric_constant": 14.9, "mean_born_charges_e": {"O": -2.06, "Sn": 4.02, "Zn": 2.22}}, "notes_on_the_results": {"remarks": ["1 of the 6 melts showed Bragg peaks at first, and ended amorphous only when cooled again, faster."]}, "run_times": ["r²SCAN+rVV10 relaxation, perturbation theory with a field and Allen–Feldman sums in our DFT code (101 atoms): 827 s on 16 vCPUs (Intel Xeon)."]}